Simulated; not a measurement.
{"formula": "BaAg2SnTeSe3", "space_group": "P1", "property": "surface energy and band edges", "of": {"face": "(1 1 -1)", "terminations": ["Ag, with TeSe at 0.16 Å beneath it as cut", "2 Se, with Ag at 0.13 Å beneath it as cut"]}, "method": {"name": "r²SCAN+rVV10 on a slab", "program": "dft"}, "notes": ["The cut breaks 5.4 Ag–Se (2.88 to 3.06 Å), 5.4 Ba–Se (3.42 to 3.57 Å), 1.8 Ag–Te (3.10 Å) and 1.8 Ba–Te (3.53 Å) bonds per nm², for the two new faces together.", "The slab's two sides differ, so its energy and stress are their means, and any pair of numbers is in the order of the terminations.", "The slab is bare and stoichiometric. A learned potential (PET-OMat) chose its cut.", "The values leave out spin–orbit coupling.", "The remaining notes are on the crystal's structure and ground state.", "r²SCAN+rVV10 puts Cu's and Ag's filled d levels too high, so such a compound's gap is typically 0.6 to 1.1 eV too narrow, and can close."], "caution": "Some of these results are doubtful; see the notes after them.", "structure": {"cell": {"a": 6.677, "b": 6.653, "c": 6.817, "alpha": 114.74, "beta": 111.59, "gamma": 101.14}, "sites": [["Ag", "1a", 0, 0, 0], ["Ag", "1a", 0.3322, 0.3687, -0.0003], ["Ba", "1a", 0.6723, 0.1804, 0.4763], ["Sn", "1a", 0.1966, 0.7089, 0.5165], ["Te", "1a", 0.8056, 0.3228, 0.0826], ["Se", "1a", 0.1681, 0.0848, 0.5194], ["Se", "1a", 0.2069, 0.7188, 0.8975], ["Se", "1a", 0.554, 0.6612, 0.4856]], "relaxed_in": "r²SCAN+rVV10", "starting_structure": "a calculated one from the Open Quantum Materials Database", "slab": {"atoms": 40, "thickness_A": 21.2, "surface_cell": {"a": 7.26, "b": 7.59, "gamma": 87.8}}}, "values": {"mean_surface_energy_J_per_m2": null, "ionisation_energy_eV": null, "electron_affinity_eV": null}, "ground_state": {"method": "r²SCAN+rVV10", "program": "dft", "energy_above_hull_meV_per_atom": 27, "magnetic_order": "none"}, "notes_on_the_results": {"notes": ["As cut, the slab has an electric field inside, from a polar cut or from charge that passes between its sides, and it wasn't relaxed. Another termination of this face needn't have one. Such a field tilts a slab's levels, and makes its energy depend on its thickness. So its figures are unreliable, and none is given as a value."], "on_the_method": {"known_error": "None applies, since it gives no value."}}, "run_times": {"this_property": ["The learned potential PET-OMat, first guess at the structure, which DFT may not use (8 atoms): 8 s on 4 vCPUs (Intel Xeon).", "The learned potential PET-OMat, screening and relaxations of candidate slabs, 6 runs (at most 128 atoms): from 54 s (1 face) to 2.6 min (13 faces) on 16 vCPUs, summing to 8.0 min.", "r²SCAN+rVV10 single point, 27 runs: from 9 s (8 atoms, 128 k-points) to 5.5 min (64 atoms, 32 k-points, cell with vacuum) on 16 vCPUs, summing to 39 min.", "r²SCAN+rVV10 relaxation in a fixed cell, 4 runs (cell with vacuum): from 34 s (24 atoms, 9 k-points, 6 steps) to 14 min (64 atoms, 8 k-points, 12 steps) on 16 vCPUs, summing to 18 min.", "r²SCAN+rVV10 single point with band energies, 2 runs (cell with vacuum): 2.1 min (40 atoms, 16 k-points, bands at 20 k-points) and 5.1 min (64 atoms, 15 k-points, bands at 17 k-points) on 16 vCPUs (Intel Xeon).", "r²SCAN+rVV10 single point with band energies, 2 runs (8 atoms, bands at 1 k-point): 20 s (4×4×4 k-mesh) and 27 s (100 k-points) on 4 vCPUs (Intel Xeon).", "HSE06 single point with band energies (8 atoms, 4×4×4 k-mesh, bands at 2 k-points): 41 s on 16 vCPUs (AMD EPYC).", "HSE06 single point, 3 runs: from 27 s (8 atoms, 4×4×4 k-mesh) to 8.6 min (48 atoms, 6 k-points, cell with vacuum) on 16 vCPUs (AMD EPYC), summing to 10 min.", "Together these used 22 vCPU-hours.", "These runs were for 8 cuts of its faces together."]}}